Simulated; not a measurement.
{"formula": "Y4Ru3Ag", "space_group": "P4/mmm", "property": "plasma frequency and Fermi velocity", "method": {"name": "r²SCAN", "program": "The DFT code and BoltzTraP2 26.3.1", "known_error": "In our tests on 28 metals, its plasma frequencies missed the measured ones by 13% in the median and were mostly too high, most of all in the magnets Fe and FeSn, at 1.7 and 2.6 times the measured."}, "notes": ["BoltzTraP2 interpolated the bands from 1995 irreducible k-points. The sums over the Fermi surface are at 300 K, without spin–orbit coupling. The plasma frequency is Drude's, unscreened. All electrons are taken to have one mean free path λ, which isn't calculated. Correlations that make electrons heavier are left out."], "caution": "The crystal's structure or ground state is in some doubt; see the notes after the results.", "structure": {"cell": {"a": 4.861, "c": 6.913}, "sites": [["Y", "4i", 0, 0.5, 0.2398], ["Ru", "1a", 0, 0, 0], ["Ru", "1b", 0, 0, 0.5], ["Ru", "1c", 0.5, 0.5, 0], ["Ag", "1d", 0.5, 0.5, 0.5]], "relaxed_in": "r²SCAN", "starting_structure": "a calculated one from the Alexandria database"}, "values": {"plasma_frequency_eV": 4.27, "rms_fermi_velocity_1e5_m_per_s": 5.65, "resistivity_times_mean_free_path_1e-16_ohm_m2": 16.5, "lowest_plasma_frequency_eV": 4.11, "highest_plasma_frequency_eV": 4.57, "resistivity_times_mean_free_path_along_best_axis_1e-16_ohm_m2": 15.7, "resistivity_times_mean_free_path_along_worst_axis_1e-16_ohm_m2": 16.9}, "ground_state": {"method": "r²SCAN", "program": "dft", "energy_above_hull_meV_per_atom": 15, "magnetic_order": "none"}, "notes_on_the_results": {"notes": ["The plasma frequency is 4.11 eV in the ab plane and 4.57 along c, with a root mean square of 4.27. On their own k-mesh, these sums have 0.45 states per eV and atom at the Fermi level.", "The resistivity times λ is 16.9 × 10⁻¹⁶ Ω m² in the ab plane and 15.7 along c, with a harmonic mean of 16.5.", "The remaining notes are on the crystal's structure and ground state.", "Another structure of this formula, one built by analogy with a form of Tm₄Ru₃Ag, in space group P4/mmm too but with its atoms arranged differently, lies 5 meV per atom below the crystal."]}, "run_times": {"this_property": ["r²SCAN single point with band energies, 2 runs (8 atoms, 256 k-points): 13 s (bands at 60 k-points) and 16 s (bands at 135 k-points) on 4 vCPUs.", "r²SCAN single point with band energies, 8 runs (8 atoms, 256 k-points): from 10 s to 18 s (both of those: bands at 320 k-points) on 16 vCPUs, summing to 1.8 min.", "BoltzTraP2, band interpolation and Boltzmann transport, 5 runs (8 atoms): from 8 s (4 bands, 60 irreducible k-points) to 49 s (6 bands, 1,995 irreducible k-points) on 4 vCPUs (AMD EPYC), summing to 89 s.", "Together these used 36 vCPU-minutes."]}}